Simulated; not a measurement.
{"formula": "RuPS", "space_group": "P2_1/c", "property": "surface energy and band edges", "of": {"face": "(0 1 0)", "termination": "PS, with 2 Ru at 0.70 Å beneath it as cut"}, "method": {"name": "r²SCAN on a slab, with HSE06 for the band edges that are marked so", "program": "dft", "known_error": "In our tests on ten faces, ionisation energies were on average 0.4 eV off in HSE06 and 0.8 in r²SCAN, and up to 1.1 and 1.7 too low (MgO), and seven faces' affinities 0.3 and 0.4 eV off on average, and up to 0.9 and 1.2; the surface energy is untested."}, "notes": ["The band edges are the crystal's own, and leave out the face's states in the gap.", "The cut breaks 6.4 Ru–P (2.38 Å) and 6.4 Ru–S (2.34 Å) bonds per nm², for the two new faces together.", "The slab is bare and stoichiometric. A learned potential (PET-OMat) chose its cut and starting positions, from which r²SCAN relaxed it, with its middle held. A reconstruction may have been missed."], "caution": "The crystal's structure or ground state is in some doubt; see the notes after the results.", "structure": {"cell": {"a": 5.747, "b": 5.772, "c": 5.812, "beta": 110.7}, "sites": [["Ru", "4e", 0.226, 0.0023, 0.2073], ["P", "4e", 0.3489, 0.1216, 0.6278], ["S", "4e", 0.1646, 0.6211, 0.309]], "relaxed_in": "r²SCAN", "starting_structure": "a calculated one from the Materials Project", "slab": {"atoms": 36, "thickness_A": 17.3, "surface_cell": {"a": 5.75, "b": 5.81, "gamma": 69.3}}}, "values": {"surface_energy_J_per_m2": 1.43, "ionisation_energy_eV": 5.36, "electron_affinity_eV": 4.68, "ionisation_energy_hse06_eV": 5.72, "electron_affinity_hse06_eV": 4.48, "gap_at_face_eV": 0.29, "filled_surface_states_above_valence_top_eV": 0.39, "tensile_surface_stress_averaged_over_directions_N_per_m": 0.4, "outer_atoms_move_out_from_slab_middle_A": {"S": 0.01, "P": -0.07}}, "ground_state": {"method": "r²SCAN", "program": "dft", "energy_above_hull_meV_per_atom": 92, "magnetic_order": "none"}, "notes_on_the_results": {"notes": ["The band edges in HSE06 rest on its gap for the crystal, of 1.24 eV. In our tests on eight semiconductors of Ru or Ir, HSE06's gaps were 0.3 eV wider than measured on average, and r²SCAN's were the nearer in six.", "The remaining notes are on the crystal's structure and ground state.", "The crystal lies 92 meV per atom above another structure of this formula, one from our own calculations in space group P2_1/c too but with its atoms arranged differently.", "At its size, the gap in r²SCAN is typically 20 to 40% too narrow, by our tests, and can be under half the real one."]}, "run_times": {"this_property": ["The learned potential PET-OMat, first guess at the structure, which DFT may not use (12 atoms): 11 s on 4 vCPUs (AMD EPYC).", "The learned potential PET-OMat, screening and relaxations of candidate slabs, 3 runs (at most 128 atoms): from 33 s (1 face) to 2.6 min (14 faces) on 16 vCPUs, summing to 3.8 min.", "r²SCAN relaxation in a fixed cell, 2 runs (cell with vacuum): 3 s (24 atoms, 16 k-points, 6 steps) and 4 s (36 atoms, 49 k-points, 7 steps) on one H100 GPU.", "r²SCAN relaxation in a fixed cell (24 atoms, 49 k-points, cell with vacuum, 5 steps): 14 s on 16 vCPUs (AMD EPYC).", "r²SCAN relaxation in a fixed cell, 2 runs (16 k-points, cell with vacuum): 63 s (36 atoms, 5 steps) and 67 s (24 atoms, 7 steps) on 4 vCPUs.", "r²SCAN single point (24 atoms, 100 k-points, cell with vacuum): 21 s on 16 vCPUs (AMD EPYC).", "r²SCAN single point (12 atoms, 1,300 k-points): 4 s on one H100 GPU.", "r²SCAN single point, 4 runs: from 8 s (12 atoms, 150 k-points) to 4.0 min (36 atoms, 100 k-points, cell with vacuum) on 4 vCPUs, summing to 5.5 min.", "HSE06 single point with band energies (12 atoms, 90 k-points, bands at 5 k-points): 21 s on 16 vCPUs (AMD EPYC).", "r²SCAN single point with band energies (12 atoms, 90 k-points, bands at 1 k-point): 10 s on 4 vCPUs (AMD EPYC).", "r²SCAN single point, 2 runs (24 atoms, cell with vacuum): 18 s (9 k-points) and 23 s (16 k-points) on 4 vCPUs (AMD EPYC).", "r²SCAN single point, 4 runs: from 10 s (24 atoms, 16 k-points, cell with vacuum) to 49 s (36 atoms, 100 k-points, cell with vacuum) on 16 vCPUs (AMD EPYC), summing to 1.7 min.", "HSE06 single point, 3 runs (24 atoms, cell with vacuum): from 31 s (9 k-points) to 71 s (16 k-points) on 16 vCPUs (AMD EPYC), summing to 2.6 min.", "r²SCAN relaxation in a fixed cell, 3 runs (cell with vacuum): from 24 s (24 atoms, 16 k-points, 8 steps) to 63 s (36 atoms, 49 k-points, 8 steps) on 16 vCPUs (AMD EPYC), summing to 1.9 min.", "r²SCAN single point with band energies (36 atoms, 25 k-points, bands at 38 k-points, cell with vacuum): 37 s on 16 vCPUs (AMD EPYC).", "r²SCAN single point with band energies (12 atoms, 96 k-points, bands at 1 k-point): 7 s on 4 vCPUs (Intel Xeon 6975P-C).", "Together these used 3.7 vCPU-hours and 11 s of an H100.", "These runs were for 3 cuts of its faces together."]}}